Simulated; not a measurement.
{"formula": "Ca2YHfSb4", "space_group": "P2/m", "property": "orbital make-up of the electronic states", "method": {"name": "r²SCAN+rVV10, with Löwdin's projections of the states", "program": "our DFT code", "known_error": "In our tests on 61 crystals, our DFT code and VASP agreed within 0.05 eV on a centre and 1 point on a share nine times in ten, but another choice of orbitals often changes a share by 10 to 60% of itself, and typically moves a centre by 0.1 eV, or by 0.3 for an early metal's d and 0.7 for a metal's p."}, "notes": ["Our DFT code projects the states on free atoms' orbitals, made orthogonal by Löwdin's method, and our own script averages over energy, so counts and shares are approximate.", "A shell's centre is the mean energy of the middle 80% of its filled states, over all its element's atoms, and its marks are the means around their 10% and 90% points. Its count includes its share of the bonds, so a formally empty shell has one too.", "Energies are from the Fermi level, and states are counted down to −17 eV. A shell may have gaps between its marks, so its centre is a mean and needn't be a level. Weight in a distant band can pull a mark far out, and the centre too.", "Densities of states are of both spins, and are converged to about 5%, except beside narrow peaks and in dips. Those at the Fermi level are averaged over about 0.1 eV, so beside a steep edge they take in its tail.", "The rest of the states lies in shells that aren't named, such as most elements' outer s, or in no orbital, as between the atoms. Most metals' empty p shells aren't projected on, so their neighbours' counts and shares take in part of that weight.", "The empty d shell of Ca is projected on for the shares, and not for the counts.", "The d shells of Ca and Y are wide enough to take in part of the neighbours' states, so their weight in the filled states and at the Fermi level can be too high.", "These states are calculated without spin–orbit coupling, which would split Hf 5d and Sb 5p."], "structure": {"cell": {"a": 7.459, "b": 4.281, "c": 7.704, "beta": 108.53}, "sites": [["Ca", "1a", 0, 0, 0], ["Ca", "1e", 0.5, 0.5, 0], ["Y", "1f", 0, 0.5, 0.5], ["Hf", "1g", 0.5, 0, 0.5], ["Sb", "2m", 0.2572, 0, 0.7339], ["Sb", "2n", 0.2695, 0.5, 0.273]], "relaxed_in": "r²SCAN+rVV10", "starting_structure": "a calculated one from the Alexandria database"}, "values": {"filled_shells": {"Y 4d": {"electrons_per_atom": 2.0, "centre_eV": null, "lower_mark_eV": null, "upper_mark_eV": -0.6}, "Hf 5d": {"electrons_per_atom": 2.8, "centre_eV": null, "lower_mark_eV": null, "upper_mark_eV": -0.9}, "Sb 5s": {"electrons_per_atom": 1.6, "centre_eV": -8.64, "lower_mark_eV": -9.3, "upper_mark_eV": -7.1}, "Sb 5p": {"electrons_per_atom": 4.2, "centre_eV": -1.73, "lower_mark_eV": -3.2, "upper_mark_eV": -0.5}}, "states_at_the_fermi_level_per_eV_per_atom": 0.29, "mean_states_per_eV_per_atom_in_ranges_from_the_fermi_level": {"−1.5 to 0 eV": 0.87, "−0.3 to 0 eV": 0.39, "0 to 0.3 eV": 0.23, "0 to 1.5 eV": 0.2}, "shares_at_the_fermi_level_percent": {"Sb 5p": 69, "Ca 3d": 13, "Y 4d": 8, "Hf 5d": 8, "Sb 5s": 1, "the rest": 2}, "states_at_the_fermi_level_per_eV_per_atom_of_its_element": {"Ca 3d": 0.15, "Y 4d": 0.18, "Hf 5d": 0.18, "Sb 5s": 0.004, "Sb 5p": 0.39}}, "ground_state": {"method": "r²SCAN+rVV10", "program": "our DFT code", "energy_above_hull_meV_per_atom": 38, "magnetic_order": "none"}, "notes_on_the_results": {"notes": ["Part of Y 4d lies far down, among the s bands, which pull its lower mark down to −7.7 eV, and can pull its centre too, which comes out at −2.14 eV, so neither is given as a value.", "Part of Hf 5d lies far down, among the s bands, which pull its lower mark down to −6.9 eV, and can pull its centre too, which comes out at −2.20 eV, so neither is given as a value.", "Within 1.5 eV of the Fermi level the density of states, per eV and atom and averaged over about 0.1 eV, is highest (1.38) at −1.45 eV. It stays above half of that from −1.98 to −0.43 eV, which reaches beyond those 1.5 eV. Within 1.5 eV of the Fermi level it is lowest (0.099) at +0.65 eV."]}, "run_times": {"this_property": ["Our DFT code, r²SCAN+rVV10 single point with density of states, 2 runs (8 atoms, 200 k-points, 1,350-point k-mesh for the density of states): 41 to 45 s each on 16 vCPUs (AMD EPYC).", "Of these, the runs added for the analysis of the shells (methods run: r²SCAN+rVV10) used 11 vCPU-minutes.", "Of these, the runs added for the analysis of the Fermi level (methods run: r²SCAN+rVV10) used 12 vCPU-minutes.", "A calculation may also rest on runs that weren't added for it."]}}